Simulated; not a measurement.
{"formula": "Sr3Ce2UP6", "space_group": "C2/m", "property": "magnetic ground state among collinear orders", "method": {"name": "r²SCAN+rVV10", "program": "dft", "known_error": "On compounds of Ce, Yb and the actinides in our tests, it told rightly whether a magnet has a net moment or is an antiferromagnet in 29 of 41, and gave moments to 30 of 43 that have no magnetic order. Its competing phases and elements may have used any of our builds. Put on one zero, their energies agreed within 0.13 meV per atom in nine of ten, but about one magnetic run in fifty ended in another state."}, "notes": ["The moments are spins alone, and a site's is that within a sphere whose radius is about 0.4 of its atom's shortest bond.", "A label such as P1 counts that element's sites, in the structure's order.", "The values with spin–orbit coupling rest on a further run, with no atom moved and the spins started along c. All the others leave it out. A small change in Ce's spin doesn't show that the coupling matters little.", "r²SCAN leaves the 4f electron of trivalent Ce at the Fermi level, which can make an insulator a metal. A partly filled 4f shell has several states in r²SCAN, and a calculation can end in one that is up to 0.1 eV per atom above the lowest.", "A partly filled 5f shell has several states in r²SCAN, and a calculation can end in one that is up to 0.1 eV per atom above the lowest, with another gap and another ranking of the magnetic orders. In our tests, r²SCAN's volumes for metals with moments on uranium ran from 4% too small to 7% too large.", "The moments on uranium are the spins alone, without the orbital moment, which opposes the spin and is usually as large or larger. The real moments on uranium, and their order, may be quite different, and in many such metals they vanish.", "r²SCAN+rVV10 can give a metal moments that are too large, or that the real one lacks, and can choose the wrong order.", "The moment on Ce is the spin alone, without the orbital moment, which opposes the spin and is usually larger."], "caution": "Some of these results are doubtful; see the notes after them.", "structure": {"cell": {"a": 7.269, "b": 12.589, "c": 7.336, "beta": 109.32}, "sites": [["Sr", "2a", 0, 0, 0], ["Sr", "4g", 0, 0.3313, 0], ["Ce", "4h", 0, 0.1663, 0.5], ["U", "2d", 0, 0.5, 0.5], ["P", "4i", 0.2532, 0, 0.7174], ["P", "8j", 0.2327, 0.3399, 0.7184]], "relaxed_in": "r²SCAN+rVV10", "starting_structure": "a calculated one from the Alexandria database"}, "values": {"magnetic_order": "antiferromagnetic", "kind_of_order_is_decided_in_this_method": true, "net_moment_μB_per_formula_unit": 0.0, "site_moments_μB": {"Ce": [0.61, -0.61], "U": [1.47, -1.47], "P1": [0.03, -0.03]}, "with_spin_orbit": {"sizes_of_spin_moments_μB": {"Ce": 0.58, "U": 1.31}}, "without_it_on_the_same_k_points": {"sizes_of_spin_moments_μB": {"Ce": 0.61, "U": 1.47}}, "list_of_orders": [{"order": "the ground state's order (spins opposed in none of the U–U pairs at 7.27 Å, all at 7.34 Å, all of the Ce–Ce pairs at 7.34 Å and all of the Ce–U pairs at 4.20 Å)", "energy_meV_per_magnetic_atom": -8.9}, {"order": "Ce opposed to U (spins opposed in none of the U–U pairs at 7.27 Å, none at 7.34 Å, none of the Ce–Ce pairs at 7.34 Å and all of the Ce–U pairs at 4.20 Å)", "energy_meV_per_magnetic_atom": -8.3}, {"order": "spins opposed in 2/3 of the U–U pairs at 7.27 Å, none at 7.34 Å, 1/4 of the Ce–Ce pairs at 7.34 Å and 2/3 of the Ce–U pairs at 4.20 Å", "energy_meV_per_magnetic_atom": -4.8}, {"order": "parallel spins", "energy_meV_per_magnetic_atom": 0}]}, "ground_state": {"method": "r²SCAN+rVV10", "program": "dft", "energy_above_hull_meV_per_atom": 0}, "notes_on_the_results": {"notes": ["By their coarse meshes of k-points, the list's energies can be several meV off.", "U spins are parallel out to 7.27 Å, and opposed in all of the U–U pairs at 7.34 Å and in all at 8.45 Å. Ce spins are parallel out to 7.27 Å, and opposed in all of the Ce–Ce pairs at 7.34 Å and in none at 8.39 Å.", "This is the lowest state found from 14 collinear starts. The list's distances and energies, per Ce or U atom, are from rougher runs with fewer k-points, on the structure relaxed from parallel spins. With the full k-points, and relaxed only where that promised a gain, this state lies 9.0 meV per Ce or U atom below parallel spins. Relaxing this order promised next to no gain, so its structure is the one to which the parallel start relaxed. The list leaves out further states, from −4.7 up.", "The ground state's Fermi level lies less than 0.1 eV above a gap of about 0.6 eV, with 2 electrons between them for every 24 atoms, and less than 0.1 eV below a gap of about 0.3 eV, with 2 holes between them for every 24 atoms. DFT can miss strong correlation in the 5f bands of uranium, so the real states at the Fermi level may be quite different."]}}